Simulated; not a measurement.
{"formula": "SrAlGeH", "space_group": "P3m1", "property": "large polarons", "method": {"name": "r²SCAN, by Fröhlich's model and Feynman's solution of it, from the band masses, the Born charges and the vibrations at Γ", "program": "dft", "known_error": "In our tests on six simple semiconductors and halides, the electrons' coupling lay within 20% of the value that follows from measurements in five (listed by Devreese, arXiv:cond-mat/0004497) and was half of it in CuCl (whose measured phonon we took from memory), and holes, edges of d or f bands and compounds of Pb, Bi or Po weren't tested."}, "notes": ["Masses are in electron masses, at the polar phonons' energy from each band edge, and α is the Fröhlich coupling. The model leaves out short-range forces, which can trap a carrier whatever its α.", "Here k is in the reciprocal vectors of the cell that is given."], "caution": "Some of these results are doubtful; see the notes after them.", "structure": {"cell": {"a": 4.24, "c": 4.99}, "sites": [["Sr", "1a", 0, 0, 0], ["Al", "1b", "1/3", "2/3", 0.4578], ["Ge", "1c", "2/3", "1/3", 0.5601], ["H", "1b", "1/3", "2/3", 0.1111]], "relaxed_in": "r²SCAN", "starting_structure": "a calculated one from the Materials Project"}, "values": {"electron_frohlich_coupling": 0.521, "electron_polaron_binding_meV": 20, "electron_polaron_mass_m_e": 0.35, "hole_frohlich_coupling": 0.545, "hole_polaron_binding_meV": 22, "hole_polaron_mass_m_e": 0.68, "mean_longitudinal_polar_phonon_meV": 40}, "ground_state": {"method": "r²SCAN", "program": "dft", "energy_above_hull_meV_per_atom": 0, "magnetic_order": "none"}, "notes_on_the_results": {"notes": ["ε∞ is 11.39 and ε₀ is 17.6, and 1/ε∞ − 1/ε₀, as a mean over directions, is 0.0313. The longitudinal polar modes that screen most lie between 17 and 163 meV. One mean stands for them only roughly.", "Electrons, at M: the conductivity mass is 0.30, and α uses ⟨√m⟩² = 0.55. Summed over the polar modes, α is 0.52, and with a mean phonon of 38 meV the length √(ħ/2mω) is 13.5 Å. The polaron is bound by 20.0 meV, and its mass is 0.35. With the band's anisotropy, the coupling adds to the polaron's mass, to first order, as α = 0.76 would in a round band. By direction and band, the masses run from about 0.17 to 8.2 or more, so one mass stands for them only roughly.", "Holes, at a point near k = (0.01, 0.01, 0.5): the conductivity mass is 0.62, and α uses ⟨√m⟩² = 0.73. Summed over the polar modes, α is 0.55, and with a mean phonon of 40 meV the length √(ħ/2mω) is 11.5 Å. The polaron is bound by 21.8 meV, and its mass is 0.68.", "Each band within 0.12 eV of an edge is calculated out to 0.4 Å⁻¹ from it, and interpolated smoothly between the calculated directions. The conductivity mass is from the carriers' mean squared speed in those bands, by Boltzmann's weights. Their kT is set to two fifths of the phonons' energy, so that a parabolic band's current would be carried at that energy.", "For the coupling and the range of masses, a band is taken as a parabola in each direction, which understates α and the polaron's mass where it flattens further out. Where it doesn't reach the phonons' energy, the parabola is fitted where it comes nearest to that, and is rough. In the coupling, a split-off band counts by its Boltzmann factor at 300 K, or is left out if it's over 0.04 eV away and flat in some direction. A polaron's mass is the conductivity mass times the factor that Feynman's whole solution gives for the ellipsoid that best fits its band.", "With so narrow a calculated gap, ε∞ and a light band's mass can be far off, and the polarons' values with them.", "The remaining notes are on the crystal's structure and ground state.", "At its size, the gap in r²SCAN is typically 20 to 40% too narrow, by our tests, and can be under half the real one."]}, "run_times": {"this_property": ["r²SCAN DFPT Γ-point phonons, permittivity and Born charges with their ground state (4 atoms, 243 k-points, 10×10×10 k-mesh for the density and further k-points of its own for the field's response): 51 s on 4 vCPUs (AMD EPYC).", "r²SCAN single point with band energies, 4 runs (4 atoms, 135 k-points): from 5 s (bands at 1 k-point) to 9 s (bands at 393 k-points) on 4 vCPUs, summing to 28 s.", "Together these used 5.3 vCPU-minutes."]}}